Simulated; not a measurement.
{"formula": "FeO3", "space_group": "C2/m", "property": "surface energy and band edges", "of": {"face": "(2 0 1)", "termination": "O, with Fe at 1.06 Å beneath it as cut"}, "method": {"name": "r²SCAN+U+rVV10 (U = 2.5 eV on Fe) on a slab", "program": "dft"}, "notes": ["The cut isn't flat, but goes round some atoms.", "The cut breaks no bond between nearest neighbours.", "In the slab, the orbitals that have a U started from the crystal's own filling. The free atoms were slightly shaken. The outer ions' other fillings weren't searched, and one may lie lower.", "The slab is bare and stoichiometric. A learned potential (PET-OMat) chose its cut and starting positions, from which r²SCAN+U+rVV10 relaxed it.", "The remaining notes are on the crystal's structure and ground state.", "A non-collinear magnetic order, of which none was calculated, may be lower.", "In our tests on oxides, the gap in r²SCAN with a U missed measured ones by 0.5 eV on average, and was about as often too wide as too narrow.", "r²SCAN+U+rVV10 can choose the wrong magnetic order, or give one to a crystal that really has none."], "caution": "Some of these results are doubtful; see the notes after them.", "structure": {"cell": {"a": 14.642, "b": 2.746, "c": 5.381, "beta": 84.79}, "sites": [["Fe", "4i", 0.1879, 0, 0.3425], ["O", "4i", -0.0085, 0, 0.1115], ["O", "4i", 0.3232, 0, 0.4191], ["O", "4i", 0.3259, 0, 0.8651]], "relaxed_in": "r²SCAN+U+rVV10 (U = 2.5 eV on Fe)", "starting_structure": "a calculated one from the Alexandria database", "slab": {"atoms": 48, "thickness_A": 13.6, "surface_cell": {"a": 5.49, "b": 8.79, "gamma": 81.2}}}, "values": {"surface_energy_J_per_m2": null, "ionisation_energy_eV": null, "electron_affinity_eV": null}, "ground_state": {"method": "r²SCAN+U+rVV10", "program": "dft", "energy_above_hull_meV_per_atom": 288, "magnetic_order": "antiferromagnetic"}, "notes_on_the_results": {"notes": ["Those differ slightly, which adds to the error of any difference between the runs, and can by itself fail a check.", "More than 3.5 Å below the face, neighbouring atoms move 0.5 Å against each other as the slab relaxes, so it may no longer be a piece of this crystal. So its figures are unreliable, and none is given as a value.", "The remaining notes are on the crystal's structure and ground state.", "The crystal's relaxation moved far from the starting structure.", "The crystal holds O₂ or O₃ units that are hardly reduced. They gain from oxygen's fitted energy without having reacted, so it looks more stable than it is.", "In its magnetic order, a distortion strains the crystal by up to 0.3%, which is averaged out in the structure that is given."], "on_the_method": {"known_error": "None applies, since it gives no value."}}, "run_times": {"this_property": ["The learned potential PET-OMat, first guess at the structure, which DFT may not use (16 atoms): 11 s on 4 vCPUs (Intel Xeon).", "The learned potential PET-OMat, screening and relaxations of candidate slabs, 4 runs: from 2.8 min (at most 96 atoms, 1 face) to 10 min (at most 96 atoms, 13 faces) on 16 vCPUs, summing to 23 min.", "r²SCAN+U+rVV10 relaxation in a fixed cell, with its SCF unconverged (80 atoms, 3 k-points, spin-polarised, cell with vacuum, 3 steps): 57 min on 16 vCPUs (Intel Xeon).", "r²SCAN+U+rVV10 relaxation in a fixed cell (80 atoms, 3 k-points, spin-polarised, cell with vacuum, 23 steps): 3.2 h on 32 vCPUs (Intel Xeon).", "r²SCAN+U+rVV10 relaxation in a fixed cell (48 atoms, 6 k-points, spin-polarised, cell with vacuum, 19 steps): 19 min on 16 vCPUs (AMD EPYC).", "r²SCAN+U+rVV10 single point, 11 runs (spin-polarised): from 4 s (16 atoms, 72 k-points) to 3.6 min (80 atoms, 12 k-points, cell with vacuum) on 16 vCPUs, summing to 9.4 min.", "r²SCAN+U+rVV10 relaxation in a fixed cell, 6 runs (spin-polarised): from 33 s (16 atoms, 72 k-points, 6 steps) to 3.1 min (48 atoms, 6 k-points, cell with vacuum, 15 steps) on 16 vCPUs, summing to 9.1 min.", "r²SCAN+U+rVV10 single point with band energies, 2 runs (spin-polarised): 4 s (16 atoms, 48 k-points, bands at 1 k-point) and 4.4 min (80 atoms, 12 k-points, bands at 22 k-points, cell with vacuum) on 16 vCPUs.", "HSE06 single point with band energies (16 atoms, 48 k-points, bands at 3 k-points, spin-polarised): 20 s on 16 vCPUs (AMD EPYC).", "HSE06 single point (48 atoms, 6 k-points, spin-polarised, cell with vacuum): 46 min on 16 vCPUs (Intel Xeon).", "Together these used 147 vCPU-hours.", "These runs were for 4 cuts of its faces together."]}}